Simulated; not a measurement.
{"formula": "RhIrPt6", "space_group": "P4/mmm", "property": "relaxed structure and formation energy", "method": {"name": "r²SCAN", "program": "dft", "known_error": "On alloys and other crystals with few anions or none in our tests, it missed measured formation enthalpies by 0.05 eV per atom and volumes by 1.5% on average. Its competing phases and elements may have used any of our builds. Put on one zero, their energies agreed within 0.13 meV per atom in nine of ten, but about one magnetic run in fifty ended in another state."}, "notes": ["A learned potential took the relaxation's first steps, and DFT finished it. No distortion of lower symmetry was looked for, except any that an order of spins or orbitals brings, so the crystal may be unstable against one.", "The values with spin–orbit coupling rest on a further run, with no atom moved. All the others leave it out.", "The hull is built from a list of measured and predicted phases of these elements, in the same method. Most of those were relaxed by a learned potential and then loosely by DFT, which in a few left the potential's cell as it was.", "In our tests the cohesive energies of 22 transition metals missed by 0.4 eV per atom on average, and a compound carries its elements' errors in proportion.", "The states at the Fermi level are averaged over about 0.1 eV.", "A label such as Pt1 counts that element's sites, in the structure's order.", "The formation energy is relative to fcc Rh, fcc Ir and fcc Pt.", "Our list of phases has no other structure of this formula, so none was compared."], "values": {"formation_energy_eV_per_atom": 0.038, "energy_above_hull_meV_per_atom": 51, "cohesive_energy_eV_per_atom": 5.79, "band_gap_eV": 0.0, "states_at_fermi_level_per_eV_per_atom": 1.6, "unenhanced_sommerfeld_coefficient_mJ_per_K2_per_mol_of_atoms": 3.78, "density_g_per_cm3": 20.34, "volume_Å3_per_atom": 14.95, "magnetic_order": "none", "formation_energy_with_spin_orbit_eV_per_atom": 0.034, "band_gap_with_spin_orbit_eV": 0.0, "states_at_fermi_level_with_spin_orbit_per_eV_per_atom": 1.52, "dimensions_of_bonding": 3, "is_polar": false, "nearest_neighbours_Å": {"Ir–Pt": 2.76, "Pt–Pt": 2.76, "Rh–Pt": 2.76}, "neighbours": {"Rh": "12 Pt (4 at 2.76 and 8 at 2.77 Å) [cuboctahedron]", "Ir": "12 Pt at 2.76 Å [cuboctahedron]", "Pt1": "4 Rh at 2.76 Å and 8 Pt at 2.77 Å [cuboctahedron]", "Pt2": "8 Pt at 2.76 Å and 4 Ir at 2.76 Å [cuboctahedron]", "Pt3": "2 Ir at 2.76 Å, 8 Pt (6 at 2.76 and 2 at 2.77 Å) and 2 Rh at 2.77 Å [cuboctahedron]"}, "shortest_distances_of_other_pairs_Å": {"Rh–Rh": 3.91, "Ir–Ir": 3.91, "Rh–Ir": 3.91}, "lowest_mixture_of_other_formulas": [{"formula": "RhPt4", "space_group": "I4/m", "share_of_atoms": 0.547, "formation_energy_eV_per_atom": -0.02, "structure_is_from": "Alexandria"}, {"formula": "Pt", "share_of_atoms": 0.312}, {"formula": "RhIr8", "space_group": "I4/mmm", "share_of_atoms": 0.141, "formation_energy_eV_per_atom": -0.012, "structure_is_from": "Alexandria"}], "energy_above_that_mixture_meV_per_atom": 51}, "structure": {"cell": {"a": 3.91, "c": 7.827}, "sites": [["Rh", "1a", 0, 0, 0], ["Ir", "1b", 0, 0, 0.5], ["Pt", "1c", 0.5, 0.5, 0], ["Pt", "1d", 0.5, 0.5, 0.5], ["Pt", "4i", 0, 0.5, 0.2506]], "relaxed_in": "r²SCAN", "before_relaxation": {"source": "a calculated one from the Alexandria database", "space_group": "P4/mmm", "cell": {"a": 3.944, "c": 7.886}, "sites": [["Rh", "1a", 0, 0, 0], ["Ir", "1b", 0, 0, 0.5], ["Pt", "1c", 0.5, 0.5, 0], ["Pt", "1d", 0.5, 0.5, 0.5], ["Pt", "4i", 0, 0.5, 0.2509]]}}, "notes_on_the_results": {"notes": ["No lower state came from starting with parallel or opposed spins. The first, coarse run had moments, which died in the relaxation."]}, "run_times": {"relaxation_and_ground_state": ["The learned potential PET-MAD, first guess at the structure, which DFT may not use (8 atoms): 9 s on 4 vCPUs (AMD EPYC).", "r²SCAN single point, 20 runs: from 6 s (8 atoms, 294 k-points, light settings) to 38 s (16 atoms, 147 k-points, spin-polarised, light settings) on 4 vCPUs, summing to 6.5 min.", "r²SCAN single point (16 atoms, 150 k-points, spin-polarised, light settings): 13 s on 16 vCPUs (AMD EPYC).", "r²SCAN relaxation, 3 runs (8 atoms, 4 steps): from 8 s (294 k-points, spin-polarised) to 10 s (810 k-points) on 16 vCPUs (AMD EPYC), summing to 28 s.", "r²SCAN single point with band energies (8 atoms, 384 k-points, bands at 186 k-points): 39 s on 4 vCPUs (Intel Xeon).", "r²SCAN single point with density of states (8 atoms, 144 k-points, 1,152-point k-mesh for the density of states): 23 s on 4 vCPUs (Intel Xeon).", "r²SCAN+SOC single point with density of states (8 atoms, 144 k-points, 1,152-point k-mesh for the density of states): 14 s on 16 vCPUs (AMD EPYC).", "Together these used 46 vCPU-minutes."]}}